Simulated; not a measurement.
{"formula": "Ca5Zn2Bi5", "space_group": "C2/m", "property": "relaxed structure and formation energy", "method": {"name": "r²SCAN+rVV10", "program": "dft"}, "notes": ["A learned potential took the relaxation's first steps, and DFT finished it. No distortion of lower symmetry was looked for, except any that an order of spins or orbitals brings, so the crystal may be unstable against one.", "The values with spin–orbit coupling rest on a further run, with no atom moved. All the others leave it out. In our tests on four compounds of Pb, formation energies lay 0.12 eV per atom below measured enthalpies on average without the coupling, and 0.03 below with it.", "The hull is built from a list of measured and predicted phases of these elements, in the same method. Most of those were relaxed by a learned potential and then loosely by DFT, which in a few left the potential's cell as it was.", "Without spin–orbit coupling, which lowers free atoms of Tl, Pb, Bi and Po, the cohesive energy is too high.", "The states at the Fermi level are averaged over about 0.1 eV.", "A label such as Ca1 counts that element's sites, in the structure's order.", "The formation energy is relative to fcc Ca, hcp Zn and rhombohedral Bi.", "Our list of phases has no other structure of this formula, so none was compared."], "structure": {"cell": {"a": 16.535, "b": 4.53, "c": 11.783, "beta": 128.05}, "sites": [["Ca", "2a", 0, 0, 0], ["Ca", "4i", 0.0976, 0, 0.4036], ["Ca", "4i", 0.1848, 0, 0.8166], ["Zn", "4i", 0.3693, 0, 0.8086], ["Bi", "2d", 0, 0.5, 0.5], ["Bi", "4i", 0.2525, 0, 0.3269], ["Bi", "4i", 0.4272, 0, 0.1188]], "relaxed_in": "r²SCAN+rVV10", "before_relaxation": {"source": "a calculated one from the Alexandria database", "space_group": "C2/m", "cell": {"a": 16.776, "b": 4.648, "c": 11.764, "beta": 128}, "sites": [["Ca", "2a", 0, 0, 0], ["Ca", "4i", 0.0998, 0, 0.4052], ["Ca", "4i", 0.1857, 0, 0.8179], ["Zn", "4i", 0.3695, 0, 0.8092], ["Bi", "2d", 0, 0.5, 0.5], ["Bi", "4i", 0.2534, 0, 0.3255], ["Bi", "4i", 0.429, 0, 0.1242]]}}, "values": {"formation_energy_eV_per_atom": -0.704, "energy_above_hull_meV_per_atom": 119, "cohesive_energy_eV_per_atom": 2.97, "band_gap_eV": 0.0, "states_at_fermi_level_per_eV_per_atom": 0.35, "unenhanced_sommerfeld_coefficient_mJ_per_K2_per_mol_of_atoms": 0.83, "density_g_per_cm3": 6.57, "volume_Å3_per_atom": 28.96, "magnetic_order": "none", "formation_energy_with_spin_orbit_eV_per_atom": -0.682, "band_gap_with_spin_orbit_eV": 0.0, "states_at_fermi_level_with_spin_orbit_per_eV_per_atom": 0.4, "dimensions_of_bonding": 3, "is_polar": false, "nearest_neighbours_Å": {"Zn–Bi": 2.79, "Ca–Zn": 2.98, "Ca–Bi": 3.2, "Bi–Bi": 3.26}, "neighbours": {"Ca1": "4 Zn at 2.98 Å and 6 Bi (4 at 3.26 and 2 at 3.53 Å)", "Ca2": "7 Bi at 3.20 to 3.56 Å, 2 Zn at 3.66 Å and 1 Ca at 3.69 Å", "Ca3": "1 Zn at 3.11 Å, 7 Bi (5 at 3.30 to 3.35 and 2 at 3.79 Å) and 1 Ca at 3.69 Å", "Zn": "4 Bi (2 at 2.79, 1 at 2.92 and 1 at 3.16 Å) and 5 Ca (2 at 2.98, 1 at 3.11 and 2 at 3.66 Å)", "Bi1": "2 Bi at 3.26 Å and 8 Ca (4 at 3.36 and 4 at 3.79 Å)", "Bi2": "2 Zn at 2.79 Å (109° apart), 6 Ca at 3.20 to 3.53 Å and 1 Bi at 3.26 Å", "Bi3": "2 Zn at 2.92 and 3.16 Å and 7 Ca at 3.26 to 3.56 Å"}, "shortest_distances_of_other_pairs_Å": {"Zn–Zn": 3.87}, "lowest_mixture_of_other_formulas": [{"formula": "Ca9Zn4Bi9", "space_group": "Pbam", "share_of_atoms": 0.917, "formation_energy_eV_per_atom": -0.812, "structure_is_from": "the Materials Project"}, {"formula": "Ca11Bi10", "space_group": "I4/mmm", "share_of_atoms": 0.073, "formation_energy_eV_per_atom": -0.98, "structure_is_from": "the Materials Project"}, {"formula": "CaBi2", "space_group": "Cmcm", "share_of_atoms": 0.01, "formation_energy_eV_per_atom": -0.641, "structure_is_from": "the Materials Project"}], "energy_above_that_mixture_meV_per_atom": 119}, "notes_on_the_results": {"notes": ["No moments survive from a start with parallel spins."], "on_the_method": {"known_error": "On compounds with a large volume per atom in our tests, it missed measured formation enthalpies by 0.06 eV per atom and volumes by 1.7% on average. Its competing phases and elements may have used any of our builds. Put on one zero, their energies agreed within 0.13 meV per atom in nine of ten, but about one magnetic run in fifty ended in another state."}}, "run_times": {"relaxation_and_ground_state": ["The learned potential PET-MAD, first guess at the structure, which DFT may not use (12 atoms): 10 s on 4 vCPUs (AMD EPYC).", "r²SCAN+rVV10 single point (12 atoms, 30 k-points, spin-polarised): 60 s on 4 vCPUs (Intel Xeon).", "r²SCAN+rVV10 single point, 3 runs (12 atoms): from 9 s (108 k-points, light settings) to 22 s (108 k-points, spin-polarised, light settings) on 16 vCPUs, summing to 44 s.", "r²SCAN+rVV10 relaxation (12 atoms, 120 k-points, 5 steps): 19 s on 16 vCPUs (Intel Xeon).", "r²SCAN+rVV10 single point with band energies (12 atoms, 135 k-points, bands at 182 k-points): 16 s on 16 vCPUs (AMD EPYC).", "r²SCAN+rVV10 single point with density of states (12 atoms, 60 k-points, 480-point k-mesh for the density of states): 15 s on 16 vCPUs (AMD EPYC).", "r²SCAN+rVV10+SOC single point with density of states (12 atoms, 60 k-points, 480-point k-mesh for the density of states): 41 s on 16 vCPUs (AMD EPYC).", "Together these used 41 vCPU-minutes."]}}